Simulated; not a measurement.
{"formula": "Y2In2AlSn3", "space_group": "Pmmm", "property": "relaxed structure and formation energy", "method": {"name": "r²SCAN", "program": "dft", "known_error": "On alloys and other crystals with few anions or none in our tests, it missed measured formation enthalpies by 0.05 eV per atom and volumes by 1.5% on average. Its competing phases and elements may have used any of our builds. Put on one zero, their energies agreed within 0.13 meV per atom in nine of ten, but about one magnetic run in fifty ended in another state."}, "notes": ["A learned potential took the relaxation's first steps, and DFT finished it. No distortion of lower symmetry was looked for, except any that an order of spins or orbitals brings, so the crystal may be unstable against one.", "The values with spin–orbit coupling rest on a further run, with no atom moved. All the others leave it out.", "The hull is built from a list of measured and predicted phases of these elements, in the same method. Most of those were relaxed by a learned potential and then loosely by DFT, which in a few left the potential's cell as it was.", "In our tests the cohesive energies of 22 transition metals missed by 0.4 eV per atom on average, and a compound carries its elements' errors in proportion.", "The states at the Fermi level are averaged over about 0.1 eV.", "A label such as Sn1 counts that element's sites, in the structure's order.", "Our list of phases has no other structure of this formula, so none was compared.", "r²SCAN puts grey tin, the reference for Sn, about 0.1 eV per atom too far below white tin, the metal (against the real difference in Mehl et al., arXiv:2010.07168). So a metal's formation energy can be about 0.1 eV too high for each Sn atom, as our fit to measured intermetallics also finds, with a wide scatter. That changes its energy above the hull only where elemental Sn is a competing phase."], "structure": {"cell": {"a": 4.617, "b": 4.711, "c": 8.973}, "sites": [["Y", "2q", 0, 0, 0.2463], ["In", "2t", 0.5, 0.5, 0.2365], ["Al", "1e", 0, 0.5, 0], ["Sn", "1b", 0.5, 0, 0], ["Sn", "1d", 0.5, 0, 0.5], ["Sn", "1g", 0, 0.5, 0.5]], "relaxed_in": "r²SCAN", "before_relaxation": {"source": "a calculated one, made by putting other elements into a structure from the Materials Project or the Crystallography Open Database and relaxing it with the learned potential PET-OMat", "space_group": "Pmmm", "cell": {"a": 4.614, "b": 4.694, "c": 9.17}, "sites": [["Y", "2q", 0, 0, 0.2472], ["In", "2t", 0.5, 0.5, 0.2372], ["Al", "1e", 0, 0.5, 0], ["Sn", "1b", 0.5, 0, 0], ["Sn", "1d", 0.5, 0, 0.5], ["Sn", "1g", 0, 0.5, 0.5]]}}, "values": {"formation_energy_eV_per_atom": -0.433, "energy_above_hull_meV_per_atom": 62, "cohesive_energy_eV_per_atom": 3.73, "band_gap_eV": 0.0, "states_at_fermi_level_per_eV_per_atom": 0.42, "unenhanced_sommerfeld_coefficient_mJ_per_K2_per_mol_of_atoms": 0.99, "density_g_per_cm3": 6.73, "volume_Å3_per_atom": 24.4, "magnetic_order": "none", "formation_energy_with_spin_orbit_eV_per_atom": -0.434, "band_gap_with_spin_orbit_eV": 0.0, "states_at_fermi_level_with_spin_orbit_per_eV_per_atom": 0.42, "dimensions_of_bonding": 3, "is_polar": false, "nearest_neighbours_Å": {"In–Al": 3.14, "In–Sn": 3.17, "Y–Sn": 3.2}, "neighbours": {"Y": "6 Sn (2 at 3.20, 2 at 3.24 and 2 at 3.28 Å), 2 Al at 3.23 Å and 4 In at 3.30 Å [cuboctahedron]", "In": "2 Al at 3.14 Å, 6 Sn (2 at 3.17, 2 at 3.30 and 2 at 3.34 Å) and 4 Y at 3.30 Å [cuboctahedron]", "Al": "4 In at 3.14 Å, 4 Y at 3.23 Å and 4 Sn at 3.30 Å [cuboctahedron]", "Sn1": "4 In at 3.17 Å, 4 Y at 3.20 Å and 4 Al at 3.30 Å [cuboctahedron]", "Sn2": "4 Y at 3.24 Å, 4 Sn at 3.30 Å and 4 In at 3.34 Å [cuboctahedron]", "Sn3": "4 Y at 3.28 Å, 4 Sn at 3.30 Å and 4 In at 3.30 Å [cuboctahedron]"}, "lowest_mixture_of_other_formulas": [{"formula": "YIn3", "space_group": "Pm-3m", "share_of_atoms": 0.333, "formation_energy_eV_per_atom": -0.528, "structure_is_from": "the Materials Project"}, {"formula": "Y2Sn5", "space_group": "Pmmn", "share_of_atoms": 0.292, "formation_energy_eV_per_atom": -0.549, "structure_is_by_analogy": true}, {"formula": "YSn2", "space_group": "Cmcm", "share_of_atoms": 0.25, "formation_energy_eV_per_atom": -0.639, "structure_is_from": "the Materials Project"}, {"formula": "Al", "share_of_atoms": 0.125}], "energy_above_that_mixture_meV_per_atom": 62}, "notes_on_the_results": {"notes": ["The formation energy is relative to hcp Y (ferromagnetic in r²SCAN, unlike the real metal; the moments lower that metal by about 40 meV per Y atom), tetragonal In, fcc Al and grey Sn.", "No moments survive from a start with parallel spins."]}, "run_times": {"relaxation_and_ground_state": ["The learned potential PET-MAD, first guess at the structure, which DFT may not use (8 atoms): 14 s on 4 vCPUs (AMD EPYC).", "r²SCAN single point, 4 runs (8 atoms): from 9 s (180 k-points, light settings) to 21 s (448 k-points) on 4 vCPUs (AMD EPYC), summing to 58 s.", "r²SCAN relaxation (8 atoms, 196 k-points, 5 steps): 9 s on 16 vCPUs (AMD EPYC).", "r²SCAN single point with band energies (8 atoms, 216 k-points, bands at 203 k-points): 8 s on 16 vCPUs (AMD EPYC).", "r²SCAN single point with density of states (8 atoms, 108 k-points, 864-point k-mesh for the density of states): 12 s on 16 vCPUs (AMD EPYC).", "r²SCAN+SOC single point with density of states (8 atoms, 108 k-points, 864-point k-mesh for the density of states): 23 s on 16 vCPUs (AMD EPYC).", "Together these used 19 vCPU-minutes."]}}